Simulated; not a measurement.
{"formula": "Zn2PN3", "space_group": "Cmc2_1", "property": "relaxed structure and ground state", "method": {"name": "PBE+D3", "program": "dft", "in_general": "The crystal is relaxed with density functional theory in a plane-wave PAW code, using PBE+D3, with spin. That is PBE, a GGA functional, with the D3(BJ) correction for dispersion forces. DFT starts from a learned potential's guess (PET-MAD or PET-OMat) where that lies near the starting structure, and from the starting structure too where the guess goes far. A few collinear magnetic orders are tried wherever a moment survives, and the relaxation keeps the starting symmetry unless such an order lowers it. All this is at 0 K, for perfectly ordered crystals, without zero-point energy, spin–orbit coupling or a Hubbard U."}, "values": {"volume_Å3_per_atom": 10.48, "density_g_per_cm3": 5.38, "formation_energy_eV_per_atom": -0.439, "band_gap_eV": 2.66, "least_direct_gap_eV": 3.36, "magnetic_order": "none"}, "structure": {"cell": {"a": 9.328, "b": 5.452, "c": 4.948}, "sites": [["Zn", "8b", 0.1645, 0.1593, 0], ["P", "4a", 0, 0.3401, 0.4865], ["N", "4a", 0, 0.3803, 0.833], ["N", "8b", 0.1451, 0.1955, 0.4032]], "relaxed_in": "PBE+D3", "starting_structure": "a calculated one from the Materials Project", "before_relaxation": {"space_group": "Cmc2_1", "cell": {"a": 9.332, "b": 5.45, "c": 4.93}, "sites": [["Zn", "8b", 0.1648, 0.1592, 0], ["P", "4a", 0, 0.3404, 0.4871], ["N", "4a", 0, 0.3821, 0.8326], ["N", "8b", 0.1441, 0.1962, 0.4048]]}}, "notes_on_the_results": {"notes": ["Relaxed Zn₂PN₃: space group Cmc2_1, 12 atoms in the primitive cell, 10.48 Å³ per atom, 5.38 g/cm³", "Neighbours: Zn has 4 N (2 at 2.00, 1 at 2.01 and 1 at 2.12 Å) [ZnN₄ tetrahedron, angles 105 to 114°]. P has 4 N (2 at 1.62, 1 at 1.70 and 1 at 1.73 Å). N1 has 2 P at 1.70 and 1.73 Å (124° apart) and 2 Zn at 2.12 Å. N2 has 1 P at 1.62 Å and 3 Zn (2 at 2.00 and 1 at 2.01 Å). The shortest Zn–Zn distance is 3.02 Å.", "Formation energy: −0.439 eV per atom, from hcp Zn (space group P6_3/mmc), black P (space group Cmce; measured enthalpies usually start from red P or else from white P, which lies higher) and N₂ molecules.", "Magnetism: no moments survive from a start with parallel spins.", "Band gap (PBE+D3): 2.66 eV, indirect, from a point near k = (1, 0.32, 0) to Γ. The least direct gap is 3.36 eV, at Γ. Here k is in the reciprocal axes of the conventional cell."]}, "run_times": {"this_calculation": ["PBE+D3 single point, 2 runs (12 atoms): 11 s (300 k-points) and 12 s (72 k-points, spin-polarised) on 4 vCPUs (Intel Xeon).", "PBE+D3 relaxation (12 atoms, 72 k-points, 6 steps): 12 s on 4 vCPUs (Intel Xeon).", "PBE+D3 single point with band energies, 3 runs (12 atoms, 72 k-points): from 9 s (bands at 6 k-points) to 17 s (bands at 101 k-points) on 4 vCPUs, summing to 37 s.", "s-dftd3, D3 dispersion energies at several volumes (12 atoms): 1 s on 4 vCPUs (Intel Xeon).", "Together these used 4.9 vCPU-minutes."]}}